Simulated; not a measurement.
{"formula": "BiAlO3", "space_group": "Pcca", "property": "Seebeck coefficient against doping and temperature", "of": {"carriers": "holes"}, "method": {"name": "Boltzmann equation at a constant relaxation time, on r²SCAN's bands with spin–orbit coupling", "program": "The DFT code and BoltzTraP2 26.3.1", "known_error": "In our only tests with gaps over 1 eV in r²SCAN, on three oxides and TiCoSb, whose gaps reach 2.2 eV, it fell short of all 14 measured coefficients, typically by a third. Our checks add no k-points between the lines that a note describes, so a value can occasionally be off by several times what they show, above all where many bands cross near an edge, as in a supercell."}, "notes": ["Each mass is that of one parabolic band with as many holes and the same conductivity or Seebeck coefficient.", "The values without an axis are for grains of all orientations side by side.", "While one sign of carrier conducts, the coefficient depends on how the relaxation time changes with energy, and not on its length. The second set of values has scattering in proportion to the density of states, which in doped crystals missed measurements by more, nearly always falling short, and sometimes had the wrong sign.", "Doping only moves the Fermi level in the static crystal's bands, which is crude at 10²¹ per cm³. Phonon drag and polarons are left out, and whether the crystal can be so doped or so heated isn't calculated.", "The remaining notes are on the crystal's structure and ground state.", "With spin–orbit coupling a gap in r²SCAN is usually too narrow, so it needn't be nearer the real one than the gap without."], "caution": "Some of these results are doubtful; see the notes after them.", "structure": {"cell": {"a": 5.335, "b": 5.052, "c": 9.905}, "sites": [["Bi", "4d", 0.25, 0, 0.1094], ["Al", "4e", 0.25, 0.5, 0.3536], ["O", "4c", 0, 0.3842, 0.25], ["O", "8f", 0.1091, 0.2356, 0.9443]], "relaxed_in": "r²SCAN", "starting_structure": "a guess, made by putting other elements into another crystal's structure, and relaxing or resizing it with learned potentials"}, "values": {"net_doping_per_cm3": [1e+18, 1e+19, 1e+20, 1e+21], "seebeck_coefficient_microvolt_per_K": {"300 K": [596, 398, 212, 75], "600 K": [698, 500, 305, 131], "900 K": [752, 554, 357, 171]}, "seebeck_coefficient_with_scattering_by_density_of_states_microvolt_per_K": {"300 K": [529, 332, 148, 28], "600 K": [625, 427, 234, 70], "900 K": [685, 486, 290, 113]}, "seebeck_coefficient_by_axis_microvolt_per_K": {"a": {"300 K": [600, 403, 217, 75], "600 K": [704, 506, 311, 138], "900 K": [761, 562, 366, 180]}, "b": {"300 K": [594, 397, 212, 76], "600 K": [697, 499, 304, 130], "900 K": [751, 553, 356, 169]}, "c": {"300 K": [591, 394, 208, 73], "600 K": [692, 494, 299, 123], "900 K": [743, 544, 348, 160]}}, "conductivity_over_relaxation_time_1e18_per_ohm_m_s": {"300 K": [0.022, 0.22, 2.2, 19], "600 K": [0.019, 0.19, 1.9, 16], "900 K": [0.016, 0.16, 1.6, 14]}, "conductivity_over_relaxation_time_by_axis_1e18_per_ohm_m_s": {"a": {"300 K": [0.024, 0.24, 2.4, 21], "600 K": [0.021, 0.21, 2.1, 19], "900 K": [0.018, 0.18, 1.8, 17]}, "b": {"300 K": [0.023, 0.23, 2.2, 19], "600 K": [0.02, 0.2, 1.9, 17], "900 K": [0.016, 0.16, 1.6, 14]}, "c": {"300 K": [0.02, 0.2, 1.9, 16], "600 K": [0.017, 0.17, 1.6, 14], "900 K": [0.013, 0.13, 1.3, 11]}}, "fermi_level_below_the_valence_band_top_eV": {"300 K": [-0.11, -0.05, 0.02, 0.14], "600 K": [-0.29, -0.17, -0.04, 0.12], "900 K": [-0.49, -0.31, -0.13, 0.08]}, "conductivity_mass_in_electron_masses": {"300 K": [1.3, 1.3, 1.3, 1.5], "600 K": [1.5, 1.5, 1.5, 1.7], "900 K": [1.8, 1.8, 1.8, 2.0]}, "seebeck_mass_in_electron_masses": {"300 K": [2.2, 2.2, 2.3, 2.6], "600 K": [2.4, 2.4, 2.5, 2.5], "900 K": [2.5, 2.5, 2.5, 2.5]}, "highest_power_factor_over_relaxation_time_1e10_W_per_m_K2_s": {"300 K": 12, "600 K": 29, "900 K": 41}, "doping_at_that_power_factor_per_cm3": {"300 K": 4e+20, "600 K": 7e+20, "900 K": 1e+21}, "seebeck_coefficient_at_that_power_factor_microvolt_per_K": {"300 K": 122, "600 K": 157, "900 K": 171}, "gap_of_these_bands_eV": 2.57}, "ground_state": {"method": "r²SCAN", "program": "dft", "energy_above_hull_meV_per_atom": 46, "magnetic_order": "none"}, "notes_on_the_results": {"notes": ["The bands have a gap of 2.57 eV, against a gap of 2.82 eV without spin–orbit coupling.", "Within 0.3 eV of their top, the valence bands have maxima at a point near k = (0.33, 0, 0) (2 valleys) and at the zone-boundary point k = (0, 0.5, 0) (one valley, 0.06 eV lower). Here k is in the reciprocal axes of the conventional cell. Valleys with a barrier of under 15 meV between them count as one. Where two bands cross, the interpolation can make the crossing look like a valley.", "The sums count the calculated bands' states within 1.2 eV of the band edges, with BoltzTraP2's limit on the Fermi function's argument (fd._FD_XMAX) set to 60. For the second set, our script finds the mean squared velocity at each energy in bins of 0.005 meV, on up to eight randomly shifted k-meshes.", "BoltzTraP2 interpolated the bands from 499 k-points that symmetry leaves distinct, and misses further points near the edges by about 1 meV. The crystal's lattice planes lie up to 9.9 Å apart, so each k-point near a band edge was put on a line of 12 across the zone, at right angles to those planes. As a check, the sums were repeated with lines of half as many, and with a Fourier series that is smoother from one line to the next, each time with other random shifts. That changes the given tables of Seebeck coefficients and conductivities by 2% or less, with a coefficient's size taken as at least 86 μV/K and at most 500.", "The highest power factor is sought among the dopings of 10¹⁷ to 10²¹ per cm³ that give the coefficient the carriers' own sign, and leave the Fermi level within 0.5 eV of the gap. At 900 K it is still rising at one of those limits.", "The remaining notes are on the crystal's structure and ground state.", "Without spin–orbit coupling, a wide gap in r²SCAN of an oxide of Bi is typically within about 10% of the measured edge of absorption."]}, "run_times": {"this_property": ["r²SCAN+SOC single point with band energies, 3 runs (20 atoms, 36 k-points): from 13 s (bands at 36 k-points) to 36 s (bands at 57 k-points) on 16 vCPUs, summing to 79 s.", "r²SCAN+SOC single point with band energies, 2 runs (20 atoms, 36 k-points, bands at 158 k-points): 39 s to 2.4 min each on 16 vCPUs (Intel Xeon).", "BoltzTraP2, band interpolation and Boltzmann transport, 3 runs (20 atoms, 8 bands): from 16 s to 27 s (both of those: 499 irreducible k-points) on 4 vCPUs (AMD EPYC), summing to 62 s.", "BoltzTraP2, band interpolation and search for valleys (20 atoms, 8 bands, 189 irreducible k-points): 2 s on 4 vCPUs (AMD EPYC).", "Together these used 74 vCPU-minutes."]}}